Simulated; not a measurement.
{"formula": "BaAu2Sb2", "space_group": "P4/nmm", "property": "plasma frequency and Fermi velocity", "method": {"name": "r²SCAN+rVV10", "program": "The DFT code and BoltzTraP2 26.3.1", "known_error": "In our tests on 28 metals, its plasma frequencies missed the measured ones by 13% in the median and were mostly too high, most of all in the magnets Fe and FeSn, at 1.7 and 2.6 times the measured."}, "notes": ["BoltzTraP2 interpolated the bands from 9272 irreducible k-points. The sums over the Fermi surface are at 300 K, without spin–orbit coupling. The plasma frequency is Drude's, unscreened. All electrons are taken to have one mean free path λ, which isn't calculated. Correlations that make electrons heavier are left out."], "values": {"plasma_frequency_eV": 4.33, "rms_fermi_velocity_1e5_m_per_s": 6.82, "resistivity_times_mean_free_path_1e-16_ohm_m2": 19.4, "lowest_plasma_frequency_eV": 2.68, "highest_plasma_frequency_eV": 4.95, "resistivity_times_mean_free_path_along_best_axis_1e-16_ohm_m2": 15.1, "resistivity_times_mean_free_path_along_worst_axis_1e-16_ohm_m2": 45.1}, "structure": {"origin_choice": 2, "cell": {"a": 4.922, "c": 10.891}, "sites": [["Ba", "2c", 0.25, 0.25, 0.2407], ["Au", "2a", 0.75, 0.25, 0], ["Au", "2c", 0.25, 0.25, 0.6261], ["Sb", "2b", 0.75, 0.25, 0.5], ["Sb", "2c", 0.25, 0.25, 0.8741]], "relaxed_in": "r²SCAN+rVV10", "starting_structure": "a calculated one from the Open Quantum Materials Database"}, "ground_state": {"method": "r²SCAN+rVV10", "program": "dft", "energy_above_hull_meV_per_atom": 0, "magnetic_order": "none"}, "notes_on_the_results": {"notes": ["The plasma frequency is 4.95 eV in the ab plane and 2.68 along c, with a root mean square of 4.33. On their own k-mesh, these sums have 0.41 states per eV and atom at the Fermi level.", "The resistivity times λ is 15.1 × 10⁻¹⁶ Ω m² in the ab plane and 45.1 along c, with a harmonic mean of 19.4."]}, "run_times": {"this_property": ["r²SCAN+rVV10 single point with band energies, 23 runs (10 atoms, 192 k-points): from 10 s (bands at 40 k-points) to 54 s (bands at 1,159 k-points) on 16 vCPUs (AMD EPYC), summing to 11 min.", "BoltzTraP2, band interpolation and Boltzmann transport, 5 runs (10 atoms, 5 bands): from 3 s (40 irreducible k-points) to 16 s (1,281 irreducible k-points) on 4 vCPUs (AMD EPYC), summing to 36 s.", "BoltzTraP2, band interpolation and Boltzmann transport, 2 runs (10 atoms, 5 bands): 60 s (3,420 irreducible k-points) and 7.5 min (9,272 irreducible k-points) on 32 vCPUs (AMD EPYC).", "Together these used 7.5 vCPU-hours."]}}